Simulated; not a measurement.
{"material": "GaN with Sr on 12.5% of the cation sites and Ge on 12.5% of the cation sites, stress-free", "wanted": "its permittivity, stiffness and piezoelectric constants", "series": ["GaN with 6 X on cation sites and 6 Ge on cation sites, in a cell of 48 formula units, stress-free: the element X changes", "GaN with 6 Sr on cation sites and 6 X on cation sites, in a cell of 48 formula units, stress-free: the element X changes", "GaN with n Sr on cation sites and n Ge on cation sites, in a cell of 48 formula units, stress-free: the number n changes"], "method": "Plane-wave PAW DFT in our DFT code, at 0 K, in a neutral periodic cell of 48 formula units, Ga36Sr6Ge6N48, with a smooth cutoff centred at 570 eV (510 in HSE06). Structures were searched with the learned potential PET-MAD, and relaxed on the forces of r²SCAN+rVV10. The cations are in one fixed quasi-random arrangement. The cell's a and c are relaxed, and it keeps its hexagonal shape. Values in r²SCAN, PBEsol, LDA and HSE06 are each relaxed again in that functional, on its own lattice. Gaps are between the last filled and the first empty level on four k-points that include Γ, after a search for lower electronic states. Optical permittivities and Born charges are by perturbation theory, on k-points that our DFT code refines. The ions' harmonic response, the stiffness and the Berry phases are by finite differences on a shifted 2×2×2 k-mesh, and in HSE06 on those four points.", "definitions": "Permittivities are relative and at fixed strain, stiffnesses are at fixed field, and piezoelectric constants are the proper ones. All are those of one domain, with no part from moving walls, hopping defects or a change of phase. Axis 3 is c, from a cation to the anion that it bonds along c, and the tensors are averaged about it. d33f = e33/C33 and e31f = e31 − e33·C13/C33 are a clamped film's, kt² = e33²/(e33² + ε₀·ε33·C33), and the sound speed is the longitudinal one at open circuit. The effective polar frequency is that at which one vibration with all the Born charges' strength would give the ions' part of the permittivity. The shifts are means along axis 3, for a field or a strain along it, and linearity is tested only there. Coordinations are Hoppe's effective ones.", "known_errors": ["Mean errors of r²SCAN+rVV10 against measurements at room temperature, with marks that were set beforehand: undoped wurtzites' stiffness, 5% on 15 values (mark 10%); undoped wurtzites' piezoelectric constants, 17% on 6 values (mark 20%); undoped wurtzites' static permittivity, 8% on 5 values (mark 15%); d33 in wurtzite alloys other than AlScN, 57% on 4 values (mark 30%), which misses; their gain in d33, 37% on 6 changes with doping (mark 50%); wurtzites' optical permittivity, 12% on 11 values (mark 10%) and 37% on 5 changes with doping (mark 50%), which misses.", "For GaN alone, the sizes were off by these amounts: static permittivity +0 to +1% (2 values); stiffness −2 to +5% (5 values); optical permittivity +1% (1 value).", "Most alloys' measured values are films' or resonators', and laboratories differ by up to about half, so that error may not all be the method's. Strained films, GaN's piezoelectric constants and hosts other than AlN, GaN and ZnO weren't checked against measurements.", "Against denser k-meshes, in three alloys, the semilocal permittivities, stiffnesses and e33 moved by 0.2% at most, and the shears' e by under 2%.", "In 8 polar cells VASP, along our DFT code's patterns of shifts, differed on average by 12.6% in the ions' part of ε33, 1.2% in e33 and 0.3% in C33.", "In 12 nitride alloys, the standard deviation between two or three quasi-random arrangements was 0 to 8% in e33, 1 to 12% in d33f and 0 to 5% in ε33."], "doubts": ["Some of these results are doubtful; see the notes after them."], "phases": {"wurtzite": {"static_permittivity_33": {"r²SCAN+rVV10": 11.89, "r²SCAN": 11.96, "PBEsol": 12.77, "LDA": 12.27, "HSE06": 11.4}, "static_permittivity_11": {"r²SCAN+rVV10": 11.1, "r²SCAN": 11.2, "PBEsol": 11.89, "LDA": 11.41, "HSE06": 10.67}, "optical_permittivity_33": {"r²SCAN+rVV10": 5.9, "r²SCAN": 5.88, "PBEsol": 6.56, "LDA": 6.31, "HSE06": 5.41}, "optical_permittivity_11": {"r²SCAN+rVV10": 5.83, "r²SCAN": 5.82, "PBEsol": 6.47, "LDA": 6.24, "HSE06": 5.35}, "e33_C_per_m2": {"r²SCAN+rVV10": 0.72, "r²SCAN": 0.63, "PBEsol": 0.72, "LDA": 0.8, "HSE06": 0.65}, "e31_C_per_m2": {"r²SCAN+rVV10": -0.33, "r²SCAN": -0.29, "PBEsol": -0.32, "LDA": -0.35, "HSE06": -0.3}, "e15_C_per_m2": {"r²SCAN+rVV10": -0.33, "r²SCAN": -0.29, "PBEsol": -0.31, "LDA": -0.34, "HSE06": -0.3}, "d33_pm_per_V": {"r²SCAN+rVV10": 3.5, "r²SCAN": 3.1, "PBEsol": 3.7, "LDA": 3.9, "HSE06": 3.1}, "d31_pm_per_V": {"r²SCAN+rVV10": -1.7, "r²SCAN": -1.5, "PBEsol": -1.7, "LDA": -1.8, "HSE06": -1.5}, "d15_pm_per_V": {"r²SCAN+rVV10": -4.5, "r²SCAN": -4.0, "PBEsol": -4.5, "LDA": -4.7, "HSE06": -3.9}, "d33f_pm_per_V": {"r²SCAN+rVV10": 2.42, "r²SCAN": 2.16, "PBEsol": 2.57, "LDA": 2.65, "HSE06": 2.17}, "e31f_C_per_m2": {"r²SCAN+rVV10": -0.56, "r²SCAN": -0.49, "PBEsol": -0.55, "LDA": -0.61, "HSE06": -0.5}, "thickness_coupling_kt2_percent": {"r²SCAN+rVV10": 1.6, "r²SCAN": 1.3, "PBEsol": 1.6, "LDA": 1.9, "HSE06": 1.4}, "C33_GPa": {"r²SCAN+rVV10": 298, "r²SCAN": 293, "PBEsol": 281, "LDA": 301, "HSE06": 299}, "C11_GPa": {"r²SCAN+rVV10": 271, "r²SCAN": 268, "PBEsol": 257, "LDA": 275, "HSE06": 276}, "C12_GPa": {"r²SCAN+rVV10": 124, "r²SCAN": 119, "PBEsol": 115, "LDA": 125, "HSE06": 119}, "C13_GPa": {"r²SCAN+rVV10": 96, "r²SCAN": 92, "PBEsol": 91, "LDA": 99, "HSE06": 94}, "C44_GPa": {"r²SCAN+rVV10": 72, "r²SCAN": 73, "PBEsol": 69, "LDA": 72, "HSE06": 76}, "sound_speed_along_c_km_per_s": {"r²SCAN+rVV10": 7.2, "r²SCAN": 7.15, "PBEsol": 7.0, "LDA": 7.16, "HSE06": 7.22}, "gap_eV": {"r²SCAN+rVV10": 0.92, "r²SCAN": 0.9, "PBEsol": 0.56, "LDA": 0.73, "HSE06": 1.78}, "lattice_constants_A": {"r²SCAN+rVV10": [3.271, 5.292], "r²SCAN": [3.279, 5.305], "PBEsol": [3.276, 5.298], "LDA": [3.244, 5.25], "HSE06": [3.277, 5.296]}, "what_explains_them_in_r²SCAN+rVV10": {"c_over_a": 1.618, "mean_u": 0.3785, "least_and_most_buckling_of_a_column_A": [0.22, 0.79], "volume_per_cation_site_A3": 24.51, "density_g_per_cm3": 5.849, "by_element": {"Ga": {"coordination": 3.9, "bond_A": 1.953, "bader_charge_e": 1.64, "born_charge_11_33_e": [2.7, 2.79], "shift_against_N_pm_per_MV_per_cm": 0.3, "shift_against_N_pm_per_percent_of_strain": 0.65}, "Ge": {"coordination": 3.9, "bond_A": 1.892, "bader_charge_e": 2.03, "born_charge_11_33_e": [3.13, 3.19], "shift_against_N_pm_per_MV_per_cm": 0.21, "shift_against_N_pm_per_percent_of_strain": 0.66}, "Sr": {"coordination": 4.1, "bond_A": 2.382, "bader_charge_e": 1.43, "born_charge_11_33_e": [2.28, 2.29], "shift_against_N_pm_per_MV_per_cm": 0.29, "shift_against_N_pm_per_percent_of_strain": 2.41}, "N": {"coordination": 3.5, "bond_A": 1.946, "bader_charge_e": -1.66, "born_charge_11_33_e": [-2.7, -2.78]}}, "largest_shear_stress_that_the_held_shape_leaves_GPa": 0.4, "effective_polar_frequency_11_33_per_cm": [490, 472], "ions'_part_of_the_permittivity_33": {"linear": 5.99, "between fields of ±1 MV/cm": 6.0}, "with_the_ions_clamped": {"e33_C_per_m2": -0.79, "C33_GPa": 397}, "ions'_part_of_e33_C_per_m2": {"linear": 1.51, "between strains of ±0.5%": 1.51}}}}, "changes": {"from": "GaN, stress-free", "the wurtzite phase's static permittivity along c": {"r²SCAN+rVV10": 1.35, "r²SCAN": 1.33, "PBEsol": 1.58, "LDA": 1.57, "HSE06": 1.12, "methods_agree_on_the_sign": "yes"}, "the wurtzite phase's e33, in C/m²": {"r²SCAN+rVV10": -0.07, "r²SCAN": -0.1, "PBEsol": -0.03, "LDA": -0.01, "HSE06": -0.12, "methods_agree_on_the_sign": "too close to tell"}, "the wurtzite phase's d33 with its plane clamped, in pm/V": {"r²SCAN+rVV10": 0.46, "r²SCAN": 0.34, "PBEsol": 0.61, "LDA": 0.67, "HSE06": 0.25, "methods_agree_on_the_sign": "yes"}, "the wurtzite phase's thickness coupling kt², in %": {"r²SCAN+rVV10": 0.0, "r²SCAN": -0.1, "PBEsol": 0.1, "LDA": 0.2, "HSE06": -0.2, "methods_agree_on_the_sign": "no"}, "the wurtzite phase's C33, in GPa": {"r²SCAN+rVV10": -106, "r²SCAN": -106, "PBEsol": -101, "LDA": -108, "HSE06": -102, "methods_agree_on_the_sign": "yes"}}, "r²SCAN+rVV10_structure_of_the_wurtzite_phase": {"cell_A": [[9.812, 0.0, 0.0], [0.0, 11.33, 0.0], [0.0, 0.0, 10.583]], "fractional_positions": {"Ga": "0.9987 0.9910 0.9981; 0.1653 0.2577 0.0025; 0.9994 0.1651 0.2481; 0.1592 0.4137 0.2536; 0.9977 0.9987 0.5010; 0.1563 0.2607 0.4954; 0.9916 0.1698 0.7460; 0.1563 0.4205 0.7395; 0.0011 0.4970 0.9966; 0.9927 0.6630 0.2539; 0.1610 0.9196 0.2549; 0.9950 0.5028 0.5043; 0.1479 0.7488 0.4968; 0.9931 0.6663 0.7472; 0.1542 0.9052 0.7505; 0.3299 0.1734 0.2524; 0.5005 0.4194 0.2491; 0.5025 0.2568 0.4902; 0.3227 0.4978 0.0164; 0.5075 0.7318 0.0045; 0.5088 0.9212 0.2609; 0.5168 0.7458 0.4943; 0.5155 0.8989 0.7463; 0.8348 0.2578 0.9935; 0.6702 0.1648 0.2561; 0.6729 0.9984 0.5045; 0.8339 0.2453 0.5003; 0.6659 0.1720 0.7373; 0.8376 0.4163 0.7448; 0.6793 0.4990 0.0065; 0.8342 0.7471 0.9941; 0.8324 0.9203 0.2585; 0.6726 0.5011 0.4986; 0.8356 0.7525 0.5031; 0.6818 0.6646 0.7446; 0.8423 0.9142 0.7464", "Ge": "0.1590 0.7412 0.0082; 0.5020 0.2694 0.0148; 0.3314 0.6622 0.2503; 0.3252 0.4983 0.4939; 0.8384 0.4138 0.2531; 0.6743 0.6652 0.2536", "Sr": "0.3400 0.9936 0.9929; 0.3347 0.0031 0.4961; 0.3185 0.1601 0.7435; 0.5032 0.4145 0.7637; 0.3346 0.6886 0.7567; 0.6716 0.0111 0.9826", "N": "0.9966 0.0001 0.1854; 0.1596 0.2532 0.1883; 0.9979 0.1654 0.4329; 0.1588 0.4282 0.4337; 0.0028 0.0064 0.6875; 0.1266 0.2679 0.6726; 0.0005 0.1639 0.9381; 0.1652 0.4206 0.9362; 0.9927 0.4964 0.1889; 0.1647 0.7436 0.1926; 0.9895 0.6603 0.4344; 0.1345 0.9008 0.4282; 0.9945 0.5048 0.6885; 0.1292 0.7561 0.6724; 0.0041 0.6595 0.9450; 0.1436 0.8876 0.9403; 0.3348 0.9999 0.2273; 0.5076 0.2526 0.1953; 0.3273 0.2093 0.4277; 0.4987 0.4310 0.4351; 0.3340 0.9527 0.7205; 0.5155 0.2349 0.6605; 0.3447 0.2062 0.9620; 0.5010 0.4320 0.9974; 0.3247 0.5009 0.2044; 0.5047 0.7344 0.1970; 0.3306 0.6633 0.4315; 0.5330 0.8997 0.4345; 0.3088 0.4947 0.6612; 0.5410 0.7478 0.6670; 0.3225 0.6618 0.9855; 0.5156 0.8711 0.9230; 0.6708 0.0020 0.2073; 0.8332 0.2579 0.1868; 0.6703 0.1670 0.4368; 0.8358 0.4117 0.4309; 0.6761 0.0013 0.6954; 0.8310 0.2522 0.6855; 0.6557 0.2185 0.9246; 0.8397 0.4198 0.9363; 0.6820 0.5028 0.1987; 0.8275 0.7482 0.1886; 0.6785 0.6613 0.4275; 0.8354 0.9162 0.4437; 0.6965 0.5098 0.6742; 0.8372 0.7522 0.6872; 0.6755 0.6540 0.9385; 0.8577 0.8986 0.9265"}}, "notes_on_the_results": {"doubts": ["In PBEsol the wurtzite phase's gap is under 0.6 eV, where a functional's error in the gap can weigh heavily on the responses."]}, "run_times": ["one phase's search with PET-MAD, and its r²SCAN+rVV10 relaxations in our DFT code, 2 runs (96 atoms): 386 to 424 s each on 8 vCPUs (Intel Xeon).", "r²SCAN+rVV10 relaxations and responses to fields and strains, for 1 phase, in our DFT code (96 atoms): 148 s on one H100.", "the phases relaxed again in r²SCAN, in our DFT code, with steps from PET-MAD (96 atoms): 114 s on 8 vCPUs (Intel Xeon).", "r²SCAN relaxations and responses to fields and strains, for 1 phase, in our DFT code (96 atoms): 99 s on one H100.", "the phases relaxed again in PBEsol, in our DFT code, with steps from PET-MAD (96 atoms): 34 s on 8 vCPUs (AMD EPYC).", "PBEsol relaxations and responses to fields and strains, for 1 phase, in our DFT code (96 atoms): 80 s on one H100.", "the phases relaxed again in LDA, in our DFT code, with steps from PET-MAD (96 atoms): 47 s on 8 vCPUs (AMD EPYC).", "LDA relaxations and responses to fields and strains, for 1 phase, in our DFT code (96 atoms): 71 s on one H100.", "HSE06 relaxations and responses to fields and strains, for 1 phase, in our DFT code (96 atoms): 269 s on one H100."]}